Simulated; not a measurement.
{"formula": "PbTe", "space_group": "Fm-3m", "property": "point defect", "of": {"defect": "Bi on Pb's site"}, "method": {"name": "r²SCAN+rVV10 supercell at one k-point, searched from several starting structures in PBEsol, corrected for its size, and set against HSE06's band edges", "program": "VASP 6.6.1, with our DFT code for the band edges and the permittivity, and pydefect 0.10.1 for the correction", "known_error": "Twenty donors' levels were 0.15 eV from measured ones on average, but the seven deeper than 0.1 eV were 0.4 off and the worst 1.4; formation energies were 0.5 eV off for Schottky and Frenkel pairs, nearly all in halides, and a like calculation of neutral oxygen vacancies was 0.8 eV off."}, "notes": ["Charges from +1 to −1 were calculated, in a supercell of 54 atoms whose images lie 13.8 Å apart. There, at one mean-value k-point, away from Γ, VASP relaxed seven defect structures with PBEsol, and then, with r²SCAN+rVV10, the best at each charge that the defect held. A relaxation stops, often at its first step in the second functional, once it is predicted to gain under 4 meV more in the first or 8 meV in the second, and that gain is counted. One that runs out of steps may have up to 50 meV left. The size correction (after Kumagai and Oba) uses a static permittivity of over 200.", "Only the nearest neighbours are listed, so longer bonds may be left out.", "The remaining notes are on the crystal's structure and ground state.", "The ground state's two gaps alone don't show whether spin–orbit coupling has inverted the bands.", "Without spin–orbit coupling, the gap in r²SCAN+rVV10 of a compound of Pb, Bi or Po can be far wider than the real one, as it is in PbTe and Bi₂Te₃.", "With spin–orbit coupling a gap in r²SCAN+rVV10 is usually too narrow, unless the bands are inverted, so it needn't be nearer the real one than the gap without."], "structure": {"cell": {"a": 6.49}, "sites": [["Pb", "4a", 0, 0, 0], ["Te", "4b", 0.5, 0.5, 0.5]], "relaxed_in": "r²SCAN+rVV10", "starting_structure": "a calculated one from the Materials Project"}, "values": {"host_band_gap_eV": 1.15, "stable_charges": [1, 0], "transition_levels": [{"charges": "+1/0", "above_valence_band_eV": 1.15, "below_conduction_band_eV": 0.0, "kind": "shallow donor"}], "formation_energy_with_fermi_level_at_valence_band_top_eV": {"+1": -0.43, "0": 0.72}, "formation_energy_with_fermi_level_in_mid_gap_eV": 0.14, "growth_for_these_energies": {"favours_the_defect": "most", "chemical_potentials_from_elements_at_0_K_eV": {"Bi": -0.03, "Pb": -0.54}, "in_equilibrium_with": ["solid Bi₄Te₃ from the Materials Project", "solid PbBi₂Te₄ from the Materials Project"]}}, "ground_state": {"method": "r²SCAN+rVV10", "program": "our DFT code", "energy_above_hull_meV_per_atom": 0, "magnetic_order": "none"}, "repeats": [{"of": "the study of a defect", "report": ["With r²SCAN+rVV10, our DFT code recomputed the charge states that are stable or nearly so, on VASP's structures, with its own PAW files and elemental energies. The conditions of growth, the permittivity and HSE06's shift of the band edges weren't recomputed. Our DFT code's orbitals weren't examined, so VASP's runs decide which states count, and which of them move with a band edge. VASP's values are in brackets. Counting from the valence-band top, it has (+1/0) shallow, under 0.01 eV from the conduction-band bottom by a hydrogen-like model (shallow, under 0.01 eV from the conduction-band bottom by a hydrogen-like model). The defect's formation energy in mid-gap is 0.14 eV (0.14 eV). A shallow level comes from our DFT code's own mass, but the search for a deeper state wasn't repeated.", "VASP finds no acceptor level, and the states that our DFT code repeated give none. A shallow level is a hydrogen-like estimate from our DFT code's own mass, and the search for a deeper state wasn't repeated."], "run_times": {"this_calculation": ["Our DFT code, r²SCAN+rVV10 single point, 2 runs (54 atoms, 1 k-point): 15 s and 47 s (charged cell) on 4 vCPUs (AMD EPYC).", "pydefect, finite-size charge corrections: 2 s on 4 vCPUs (AMD EPYC).", "Our DFT code, r²SCAN+rVV10 single point with band energies, 2 runs (2 atoms, 7×7×7 k-mesh): 4 s (bands at 26 k-points) and 5 s (bands at 4 k-points) on 4 vCPUs (AMD EPYC).", "Together these used 4.9 vCPU-minutes."]}}], "notes_on_the_results": {"notes": ["Aligned by the mean electrostatic potential, HSE06's valence-band top lies 0.13 eV below r²SCAN+rVV10's, and its conduction-band bottom 0.01 eV above r²SCAN+rVV10's, whose gap is 1.02 eV with the supercell's settings. These values leave out spin–orbit coupling, which narrows the ground state's gap by 0.93 eV. Unless it is said below, a deep level stays put while those edges move, so its depth changes by that edge's shift.", "The level (+1/0) is shallow: no deeper state of its electron was found by a search that began in PBEsol, and a hydrogen-like model with a calculated band mass of 0.18 free-electron masses binds it by under 0.01 eV.", "At a charge of +1, it has 6 Te at 3.15 to 3.18 Å, where Pb had 6 Te at 3.25 Å.", "Spin–orbit coupling is left out, and could move a level in the 6p shell of Bi by half an eV or more, though hardly one in its 6s shell. At a charge of −1 the extra electrons spread widely from each of the search's usual starting structures that settled in PBEsol, whose conduction band lies too low. So three distorted starting structures were relaxed again at a k-point where that band lies 0.48 eV higher. None gave a settled structure with those electrons localised in the gap. A DX centre isn't ruled out.", "With the Fermi level less than 0.43 eV above the valence-band top its energy is below zero, so it would form until it had pushed the Fermi level back.", "The remaining notes are on the crystal's structure and ground state.", "The crystal's relaxation began in space group Pnma with 8 atoms in the primitive cell, and ended within 0.03 Å of the higher symmetry of space group Fm-3m."]}, "run_times": {"this_property": ["Our DFT code, r²SCAN single point, 2 runs (2 atoms): 5 s (5×5×5 k-mesh) and 5 s (8×8×8 k-mesh) on 4 vCPUs (AMD EPYC).", "Our DFT code, r²SCAN single point with band energies, 3 runs (2 atoms): from 5 s (7×7×7 k-mesh, bands at 4 k-points) to 6 s (5×5×5 k-mesh, bands at 13 k-points) on 4 vCPUs (AMD EPYC), summing to 17 s.", "Our DFT code, HSE06 single point with band energies (2 atoms, 6×6×6 k-mesh, bands at 1 k-point): 8 s on 16 vCPUs (AMD EPYC).", "Our DFT code, r²SCAN DFPT Γ-point phonons, permittivity and Born charges with their ground state (2 atoms, 7×7×7 k-mesh, 11×11×11 k-mesh for the density and further k-points of its own for the field's response): 56 s on 4 vCPUs (AMD EPYC).", "Our DFT code, r²SCAN DFPT Γ-point phonons with their ground state (2 atoms, 11×11×11 k-mesh): 16 s on 4 vCPUs (AMD EPYC).", "pydefect, finite-size charge corrections, 6 runs: 2 s each on 4 vCPUs (AMD EPYC), summing to 12 s.", "Its runs, timed or not, include those on the perfect crystal, and any on an element, but not those behind its hull of competing phases."]}}